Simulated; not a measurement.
{"title": "Selective deposition: a molecule's loss from a full layer of Hacac [acetylacetone (enol)] on hydroxylated monoclinic ZrO₂(-111), with 4.5 bridging OH per nm², by heat", "notation": "A star marks what is bound to the surface. Where an atom or a bond is called the face's, it may be the layer's.", "scope": "Only a few sorts of loss were searched, and “the by-product” is whatever leaves the layer. The molecule's going back as it came isn't among them. A step that takes a proton of the face's was tried only for a molecule with one nearby. No other isomer of what leaves was searched.", "series": [{"series": "Selective deposition: a molecule's loss from a layer of Hacac [acetylacetone (enol)] on each surface, by heat", "what_changes": "the surface"}, {"series": "Selective deposition: a molecule's loss from a layer of each inhibitor on hydroxylated monoclinic ZrO₂(-111), with 4.5 bridging OH per nm², by heat", "what_changes": "the inhibitor"}], "method": {"slab": "The slab was cut from the bulk crystal, with 3 trilayers, of which the lowest is held. Water was split on it, at places that were sought with the learned potential PET-MAD and ranked in r²SCAN+rVV10. Its back has the same ending, which is held too. It carries a layer of C₅H₇O₂ from Hacac, held by O–Zr bonds, in place of some of the face's OH (Hacac + OH* → C₅H₇O₂* + H₂O), with 4 in the cell, or 3.0 per nm². Learned potentials proposed that packing, and it's full by our own criterion. For each sort of loss up to three molecules were tried, from the half that the potential finds better held (or the nearest pairs, for a disulfide), and the easiest is given. A weaker one may go sooner, and the last ones later. For this record DFT relaxed all but the 45 held atoms of the slab's 174 (Zr₃₆C₂₀H₃₆O₈₂), in a periodic cell of 11.97 by 12.18 Å at 114° (1.33 nm²) that is 30 Å high.", "dft": "Plane-wave PAW DFT, with a cutoff of 540 eV (around which the plane waves fade out), the Γ point alone, Gaussian smearing of 0.01 eV and a dipole correction. Each gas is one molecule in a box, at the same cutoff. Structures were converged on r²SCAN+rVV10's own forces, to 0.03 eV/Å unless a doubt says otherwise, by our optimiser, in which a learned potential only chooses the next point. Each energy is then a single point with a search for lower electronic states, magnetic ones included. The values in HSE06-D3(BJ), optB88-vdW, rev-vdW-DF2 and ωB97M-V are such single points on r²SCAN+rVV10's structures, and not those methods' own minima or saddles.", "search_for_reactions": "The sorts of reaction were chosen by rule, from the molecule's groups and the face's sites. Each was searched with the potential PET-MAD (PET-MAD-S 1.6, learned from r²SCAN without spin), with D3(BJ) added, from many conformers at a few sites of each kind, by climbing from half-made bonds and by driving them. DFT followed the likeliest paths of the likeliest sorts, going by their tops and by how firmly their products are held. A product is its own path's, and a lower one may lie at another site. No barrier was searched for between the layer and a path's own start. A lower path, or another reaction altogether, may exist.", "warnings": "The optimiser's points go through the program's interface for dynamics, which can warn of a trajectory's energy whenever the search jumps to an unrelated structure. A real change of electronic state at a given structure shows against its single point, and is then listed as a doubt.", "states": "All of these are r²SCAN+rVV10's, unless a key names another method. An atom's number is its place in the cell, and a bonded neighbour is any atom within about 1.3 times the sum of the covalent radii, which at a saddle can be a mere contact. A slab's gap and edges are those of the whole thin slab at its k-points, surface states and underside included, so they aren't the material's own. The dipole is the whole cell's, and is positive where its positive end is on top. Positions are those of the molecule and the atoms that hold it, with the vacuum along +z."}, "known_errors": ["This method's transition states missed our check against measurements: r²SCAN+rVV10 put 18 of 19, mostly of small molecules on silicon and metals, lower against the gas than experiments do, and was off by 0.38 eV on average (76% of their mean size, or 3.7 decades in a rate at 250 °C), and rev-vdW-DF2 by 0.30 eV (59%). A second check judged r²SCAN+rVV10's mean errors by pass marks that we fixed beforehand. Its measurements are mostly of small molecules, and its desorptions mostly of weakly bound ones, near 200 K. The 55 free-energy barriers to desorption from metals were 22% off, mostly too high, which passes, but is no better than guessing one value for all (rev-vdW-DF2 was 30% off, mostly too low, and misses). Without Au and Ag r²SCAN+rVV10's error is 32%, which would miss. The 31 on bare oxides and graphite were 18% off, which passes (rev-vdW-DF2 was 29% off, and misses). The 20 prefactors of desorption were 1.5 decades off, mostly too high, which only just passes, but is no better than guessing one value for all. The 16 free-energy barriers to a first reaction on metals were 26% off, mostly too low, which misses (rev-vdW-DF2 was 26% off, mostly too low, and misses). The 14 free-energy barriers to a layer's decomposition on metals were 51% off, mostly too high, which misses, and is no better than guessing one value for all (rev-vdW-DF2 was 50% off, and misses). The worst was four times too high, in a perfect layer that left its fragments no free site, and 3 more layers gave no value. The 10 chances that a precursor reacts at a collision were 4.2 decades off, too high in 8, which misses, and is no better than guessing one value for all (rev-vdW-DF2 was 4.0 decades off, too high in 8, and misses). About half of those references are our estimates from the dose that saturates a face, whereas the calculation is for its best site. The 12 chances that H₂ or CH₄ reacts at a collision with a metal were 1.6 decades off, too high in 12, which passes (rev-vdW-DF2 was 1.0 decades off, too high in 10, and passes). The 43 full layers' densities were 27% off, which misses. On metals the outcome was right for 42 of 43 molecules that react on heating, and 18 of 27 that leave whole, which misses. Another 5 of its slowest cases hadn't ended. No rate was checked for a precursor of Mo, Ru or Hf, on a native oxide, or for any precursor on a layer.", "Outside the rates, energies are electronic ones, extrapolated to no smearing, with no zero-point, thermal or entropy terms and no spin–orbit coupling. They hold for this slab and coverage, and the slab's size wasn't varied for this case.", "The layer is one small, perfect patch, and its neighbours' rearranging adds noise to every energy. A molecule beside a gap, a step or an earlier loss may go much sooner. One that has made further bonds to the face or to its neighbours, which this layer leaves out, may go much later.", "These are calculated steps on ideal slabs, and no forecast of whether or where a film grows, even where the methods agree. A rule that we built on such steps called 22 of 50 published cases of selective deposition rightly (44%), where always saying “no selectivity” gets 25."], "doubts": ["The step C₅H₇O₂* + H* → Hacac uses up a cell's 2 remaining acidic H, so by itself it can take at most 2 of its 4 molecules, and only thins the layer.", "Some of these results are doubtful; see the notes after them."], "reactions": [{"sort": "leaving with a proton of the face's", "equation": "C₅H₇O₂* + H* → Hacac", "outcome": "No saddle was found, and the barrier is unknown. A rough scan of the bonds' lengths rose 0.50 eV above both the path's start and the products apart. The highest state that was calculated on it, the path's end, stands in for its top.", "doubts": ["Some of these results are doubtful; see the notes after them."], "values": [{"quantity": "energy of the constrained top, from the surface before it", "eV": {"r²SCAN+rVV10": 2.89, "HSE06-D3(BJ)": 2.74, "optB88-vdW": 2.65, "rev-vdW-DF2": 2.48, "ωB97M-V": 3.04}, "agreement": "The slab's 5 methods with dispersion agree on the sign, and span 0.56 eV, or 19% of r²SCAN+rVV10's value."}, {"quantity": "reaction energy with the by-product in the gas, from the surface before it", "eV": {"r²SCAN+rVV10": 2.38, "HSE06-D3(BJ)": 2.32, "optB88-vdW": 2.29, "rev-vdW-DF2": 1.96, "ωB97M-V": 2.67}, "agreement": "The slab's 5 methods with dispersion agree on the sign, and span 0.71 eV, or 30% of r²SCAN+rVV10's value."}], "states": [{"state": "the constrained top", "lengths_Å": {"H117–O121": 0.96, "O115–H117": 4.98, "O121–Zr105": 5.59, "O125–Zr98": 5.5}, "bonded_neighbours_Å": {"Zr98": "O109 2.06, O108 2.09, O88 2.11, O94 2.13, O76 2.13, O85 2.16", "Zr105": "O84 2.00, O115 2.00, O110 2.08, O112 2.20, O85 2.25, O108 2.33", "O115": "Zr105 2.00, Zr92 2.01", "H117": "O121 0.96", "O121": "H117 0.96, C120 1.34", "O125": "C123 1.22"}, "bader_charges_e": {"Zr98": 2.64, "Zr105": 2.65, "O115": -1.25, "H117": 0.58, "O121": -1.13, "O125": -1.17}, "gap_eV": {"r²SCAN+rVV10": 3.16, "HSE06-D3(BJ)": 4.01}, "dipole_e_Å": 1.23}, {"state": "the surface after the step", "is": "a minimum", "bonded_neighbours_Å": {"Zr98": "O109 2.06, O108 2.09, O88 2.11, O76 2.13, O94 2.13, O85 2.15", "Zr105": "O84 2.00, O115 2.00, O110 2.09, O112 2.20, O85 2.25, O108 2.33", "O115": "Zr105 2.00, Zr92 2.01"}, "bader_charges_e": {"Zr98": 2.64, "Zr105": 2.64, "O115": -1.25}, "gap_eV": {"r²SCAN+rVV10": 3.26, "HSE06-D3(BJ)": 4.12}, "band_edges_from_the_vacuum_eV": {"r²SCAN+rVV10": {"highest_filled": -5.25, "lowest_empty": -1.99}, "HSE06-D3(BJ)": {"highest_filled": -5.73, "lowest_empty": -1.6}}, "dipole_e_Å": 0.65}], "positions_Å": {"the constrained top": "O76 -4.01 9.39 12.09; O84 0.42 10.24 13.11; O85 -2.37 11.02 13.42; O88 -3.19 7.44 13.63; Zr92 2.10 9.26 14.13; O94 -4.68 11.24 14.51; Zr98 -3.61 9.43 14.18; Zr105 -0.52 10.98 14.71; O108 -1.76 9.04 15.07; O109 -5.49 8.86 14.79; O110 0.77 12.61 14.61; O112 -1.68 12.79 15.16; O115 0.98 10.02 15.62; H117 0.35 11.37 20.37; C119 -0.22 11.05 22.66; C120 -1.15 11.06 21.49; O121 -0.60 11.25 20.29; C122 -2.49 10.90 21.63; C123 -3.48 10.94 20.55; C124 -4.91 10.68 20.99; O125 -3.22 11.16 19.38; H126 0.49 10.22 22.59; H127 -0.76 10.96 23.60; H128 0.37 11.98 22.68; H129 -2.85 10.74 22.63; H130 -5.17 11.30 21.86; H131 -5.59 10.88 20.17; H132 -5.01 9.63 21.30", "the surface after the step": "O76 -4.01 9.40 12.08; O84 0.43 10.26 13.10; O85 -2.37 11.03 13.42; O88 -3.19 7.45 13.62; Zr92 2.10 9.27 14.13; O94 -4.68 11.25 14.52; Zr98 -3.61 9.44 14.17; Zr105 -0.52 10.98 14.70; O108 -1.77 9.06 15.08; O109 -5.49 8.87 14.80; O110 0.78 12.62 14.63; O112 -1.68 12.79 15.17; O115 0.98 10.03 15.61"}, "notes_on_the_results": {"doubts": ["Its top is no saddle, but a structure on the way that stands in for one, so it's rough."]}}], "rates": {"about": "Rates are by transition-state theory, from each named method's energies on r²SCAN+rVV10's structures, with a value for each temperature. The spread is the range of the methods' logarithms. rev-vdW-DF2 and optB88-vdW are close kin, so their agreement shows little. Gases are ideal, with their translation, rigid rotation, symmetry number and spin. Calculated vibrations are r²SCAN+rVV10's harmonic ones, of the whole molecule and of the surface's light atoms that it engages. A small imaginary one counts as real, and any under 50 cm⁻¹ is raised to that. Estimated vibrations come from a rule of ours, which turns a gas's rigid motions into soft vibrations and is fitted to calculated ones, so their prefactors are only typical ones. On 919 calculated states, most of them outside that fit, it misses the free energy's thermal part by 12% on average (about 13-fold in a rate at 280 °C), and by far more with bulky ligands, so it's shifted to match a like calculated state where there is one. Every site is taken to cover 0.2 nm², to match the calculated one, to ignore its neighbours and to trap each molecule that strikes it while it's empty. Desorption follows from that by detailed balance. “At once” marks a constant over kT/h, about 10¹³ s⁻¹, where this theory fails and no spread is given. A reaction's rate is how fast an unreacted site is converted for good, if that were its only reaction. A layer's group that leaves as a molecule counts as lost only once it's in the gas. Tunnelling, other conformers and a weakly bound molecule's free gliding are left out, so the spread isn't the whole error. These are single steps on an ideal face, and not rates of growth.", "celsius": [150, 250, 350, 450], "reactions": [{"equation": "C₅H₇O₂* + H* → Hacac", "note": "A constrained structure stands in for its transition state, so its rate is rough.", "vibrations": "calculated and estimated", "over_its_transition_state": {"log10_prefactor_per_second_at_250_C": 13.5, "arrhenius_activation_energy_eV_at_250_C": {"r²SCAN+rVV10": 2.93, "rev-vdW-DF2": 2.52, "optB88-vdW": 2.7, "HSE06-D3(BJ)": 2.78, "ωB97M-V": 3.09}, "log10_rate_constant_per_second": {"r²SCAN+rVV10": [-21.4, -14.8, -10.2, -6.9], "rev-vdW-DF2": [-16.5, -10.8, -6.9, -4.1], "optB88-vdW": [-18.6, -12.5, -8.3, -5.3], "HSE06-D3(BJ)": [-19.6, -13.3, -9.0, -5.9], "ωB97M-V": [-23.3, -16.3, -11.5, -8.0], "spread": [6.8, 5.5, 4.6, 3.9]}}, "log10_rate_per_site_per_second": {"r²SCAN+rVV10": [-21.4, -14.8, -10.2, -6.9], "rev-vdW-DF2": [-16.5, -10.8, -6.9, -4.1], "optB88-vdW": [-18.6, -12.5, -8.3, -5.3], "HSE06-D3(BJ)": [-19.6, -13.3, -9.0, -5.9], "ωB97M-V": [-23.3, -16.3, -11.5, -8.0], "spread": [6.8, 5.5, 4.6, 3.9]}}]}, "notes_on_the_results": {"doubts": ["Every OH bridges two Zr, whereas half of those on the like face of HfO₂ are terminal, so the two differ in their sites as well as their cation.", "The layer is crowded, in that its weakest molecule gains 0.6 eV less than a lone one in r²SCAN+rVV10. Any one molecule's loss can relieve that, so a fast loss may only thin the layer."]}, "run_times": ["r²SCAN+rVV10 relaxation, with the learned potential PET-MAD choosing the steps, 3 runs (159 to 174 atoms): 87 to 139 s each on 16 vCPUs (AMD EPYC).", "r²SCAN+rVV10 single point, with a search for lower electronic states, 6 runs (159 to 174 atoms): 186 to 504 s each on 16 vCPUs (AMD EPYC, Intel Xeon).", "search for the step's paths with the learned potential PET-MAD and D3(BJ) (174 atoms): 11,624 s on 32 vCPUs (AMD EPYC).", "r²SCAN+rVV10 search for saddles and their ends in the DFT code, with the learned potential PET-MAD choosing the steps (174 atoms): 1,807 s on 16 vCPUs (AMD EPYC).", "r²SCAN+rVV10 relaxation of a molecule in the DFT code, with the learned potential PET-MAD choosing the steps (15 atoms): 85 s on 8 vCPUs (AMD EPYC).", "r²SCAN+rVV10 single point of a molecule in the DFT code, with a search for lower electronic states (15 atoms): 66 s on 8 vCPUs (AMD EPYC).", "rev-vdW-DF2 single point, with a search for lower electronic states, 3 runs (159 to 174 atoms): 92 to 96 s each on 16 vCPUs (AMD EPYC).", "optB88-vdW single point, with a search for lower electronic states, 3 runs (159 to 174 atoms): 83 to 103 s each on 16 vCPUs (AMD EPYC).", "HSE06-D3(BJ) single point, with a search for lower electronic states, 2 runs (159 to 174 atoms): 22 to 24 s each on one H200.", "ωB97M-V single point, with a search for lower electronic states, 3 runs (159 to 174 atoms): 44 to 59 s each on one H200.", "rev-vdW-DF2 single point of a molecule in the DFT code, with a search for lower electronic states (15 atoms): 40 s on 8 vCPUs (AMD EPYC).", "optB88-vdW single point of a molecule in the DFT code, with a search for lower electronic states (15 atoms): 52 s on 8 vCPUs (AMD EPYC).", "HSE06-D3(BJ) single point of a molecule in the DFT code, with a search for lower electronic states (15 atoms): 59 s on 8 vCPUs (AMD EPYC).", "ωB97M-V single point of a molecule in the DFT code, with a search for lower electronic states (15 atoms): 165 s on 8 vCPUs (AMD EPYC).", "HSE06-D3(BJ) single point, with a search for lower electronic states (174 atoms): 19 s on one H100.", "r²SCAN+rVV10 force constants by finite differences in the DFT code, 3 runs (159 to 174 atoms): 154 to 1,177 s each on 16 vCPUs (AMD EPYC).", "r²SCAN+rVV10 force constants by finite differences in the DFT code (15 atoms): 882 s on 8 vCPUs (AMD EPYC)."]}